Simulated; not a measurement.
{"formula": "La6AuSi2", "space_group": "Immm", "property": "electric field gradients and quadrupole couplings", "method": {"name": "r²SCAN", "program": "dft", "known_error": "These runs use the DFT code's usual PAW data, as the ground state did."}, "notes": ["The gradients are for atoms at rest. Vzz is the tensor's principal value of largest size. A coupling is the size of eQVzz/h, for the isotope's tabulated quadrupole moment Q (Stone, IAEA, INDC(NDS)-0833, 2021). A site's number counts its element's sites in the structure's order.", "Spin–orbit coupling is left out, which can move the gradients at and beside Au. In our tests it moved some heavy elements' by next to nothing, and Bi's in Bi₂Se₃ by over half.", "The gradients are those of the magnetic state, whose order, uneven filling of the orbitals or slight distortion can give a site a gradient or an asymmetry that the structure's symmetry forbids. Where it makes a site's atoms differ, the largest is given. An NQR line leaves out the hyperfine field of that order, which would split it."], "caution": "Some of these results are doubtful; see the notes after them.", "values": {"sites": {"La1": {"Vzz_1e21_V_per_m2": 16.4, "asymmetry": 0.44, "isotope": "139La", "quadrupole_coupling_size_MHz": 81.8, "highest_NQR_line_MHz": 17.2}, "La2": {"Vzz_1e21_V_per_m2": -7.39, "asymmetry": 0.87, "isotope": "139La", "quadrupole_coupling_size_MHz": 36.8, "highest_NQR_line_MHz": 7.25}, "La3": {"Vzz_1e21_V_per_m2": -13.5, "asymmetry": 0.04, "isotope": "139La", "quadrupole_coupling_size_MHz": 67.4, "highest_NQR_line_MHz": 14.4}, "Au1": {"Vzz_1e21_V_per_m2": 7.24, "asymmetry": 0.45, "Vzz_axis": "along a", "isotope": "197Au", "quadrupole_coupling_size_MHz": 95.8, "highest_NQR_line_MHz": 49.5}, "Au2": {"Vzz_1e21_V_per_m2": 16.1, "asymmetry": 0.52, "Vzz_axis": "along c", "isotope": "197Au", "quadrupole_coupling_size_MHz": 212, "highest_NQR_line_MHz": 111}, "Si1": {"Vzz_1e21_V_per_m2": 3.94, "asymmetry": 0.07}, "Si2": {"Vzz_1e21_V_per_m2": -1.45, "asymmetry": 0.25}}}, "structure": {"cell": {"a": 10.158, "b": 10.264, "c": 10.428}, "sites": [["La", "8l", 0, 0.1963, 0.2536], ["La", "8m", 0.2934, 0, 0.3273], ["La", "8n", 0.262, 0.1714, 0], ["Au", "2a", 0, 0, 0], ["Au", "2c", 0.5, 0.5, 0], ["Si", "4g", 0, 0.37, 0], ["Si", "4j", 0.5, 0, 0.1141]], "relaxed_in": "r²SCAN", "starting_structure": "a calculated one from the Alexandria database"}, "ground_state": {"method": "r²SCAN", "program": "dft", "energy_above_hull_meV_per_atom": 52, "magnetic_order": "ferromagnetic"}, "notes_on_the_results": {"notes": ["By Löwdin's projections in the DFT code, Au1's d orbitals hold 9.56 electrons, and dxy + dx²−y² − (dxz + dyz)/2 − dz² is +0.02, with z along the axis of Vzz; Au2's d orbitals hold 9.57 electrons, and dxy + dx²−y² − (dxz + dyz)/2 − dz² is +0.04, with z along the axis of Vzz. These counts move charge from anions to cations, so they compare only between sites with like neighbours, and to about 0.03 electron. A positive imbalance makes Vzz more positive, but uneven p orbitals, which aren't counted, often outweigh it.", "The gradient at Au1 and Au2 is less sure than the known error says. Those of linear gold(I) were 11 to 38% too small, and those of square-planar gold(III) up to 1.9 mm/s off, most of all where the measured one is near zero.", "At La1, La2, La3, Si1 and Si2, a coarser mesh of k-points may change the gradient by up to a quarter, or by 0.04 × 10²¹ V/m² where it is small.", "Where the asymmetry is near 1, Vzz's sign and axis say little.", "The remaining notes are on the crystal's structure and ground state.", "DFT often gives a metal weak moments that the real one lacks, so this one's may not be real."]}, "run_times": {"this_property": ["r²SCAN single point with electric field gradients (18 atoms, 7×7×7 k-mesh, spin-polarised): 9.2 min on 16 vCPUs (Intel Xeon).", "r²SCAN single point with electric field gradients on a coarser k-mesh as a check (18 atoms, 192 k-points, spin-polarised): 3.8 min on 16 vCPUs (Intel Xeon).", "r²SCAN single point (18 atoms, 192 k-points, spin-polarised): 81 s on 16 vCPUs (AMD EPYC).", "Together these used 3.8 vCPU-hours."]}}